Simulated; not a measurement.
{"formula": "BaCrO4", "space_group": "Pnma", "property": "relaxed structure and ground state", "method": {"name": "r²SCAN+rVV10", "program": "dft", "in_general": "The crystal is relaxed with density functional theory in a plane-wave PAW code, using r²SCAN+rVV10, with spin. That is r²SCAN, a meta-GGA functional, with the nonlocal rVV10 term for dispersion forces. DFT starts from a learned potential's guess (PET-MAD or PET-OMat) where that lies near the starting structure, and from the starting structure too where the guess goes far. A few collinear magnetic orders are tried wherever a moment survives, and the relaxation keeps the starting symmetry unless such an order lowers it. All this is at 0 K, for perfectly ordered crystals, without zero-point energy, spin–orbit coupling or a Hubbard U."}, "values": {"volume_Å3_per_atom": 15.05, "density_g_per_cm3": 4.66, "formation_energy_eV_per_atom": -2.627, "cohesive_energy_eV_per_atom": 5.52, "band_gap_eV": 3.22, "least_direct_gap_eV": 3.24, "magnetic_order": "none"}, "structure": {"cell": {"a": 9.066, "b": 5.469, "c": 7.282}, "sites": [["Ba", "4c", 0.1833, 0.25, 0.1568], ["Cr", "4c", 0.059, 0.25, 0.6946], ["O", "4c", 0.1856, 0.25, 0.5351], ["O", "4c", 0.3915, 0.25, 0.8871], ["O", "8d", 0.0819, 0.007, 0.8243]], "relaxed_in": "r²SCAN+rVV10", "starting_structure": "a calculated one from the Materials Project", "before_relaxation": {"space_group": "Pnma", "cell": {"a": 9.153, "b": 5.537, "c": 7.364}, "sites": [["Ba", "4c", 0.1839, 0.25, 0.1549], ["Cr", "4c", 0.0573, 0.25, 0.6943], ["O", "4c", 0.1804, 0.25, 0.5324], ["O", "4c", 0.3895, 0.25, 0.8832], ["O", "8d", 0.0817, 0.0083, 0.8226]]}}, "notes_on_the_results": {"notes": ["Relaxed BaCrO₄: space group Pnma, 24 atoms in the primitive cell, 15.05 Å³ per atom, 4.66 g/cm³", "Neighbours: Ba has 12 O at 2.72 to 3.28 Å. Cr has 4 O (2 at 1.63 and 2 at 1.64 Å) [CrO₄ tetrahedron]. O1 has 1 Cr at 1.63 Å and 3 Ba (1 at 2.76 and 2 at 3.11 Å). O2 has 1 Cr at 1.63 Å and 3 Ba (1 at 2.72 and 2 at 3.28 Å). O3 has 1 Cr at 1.64 Å and 3 Ba (1 at 2.79, 1 at 2.83 and 1 at 2.91 Å). The shortest Ba–Cr distance is 3.55 Å.", "Formation energy: −2.627 eV per atom, from bcc Ba (space group Im-3m), antiferromagnetic bcc Cr (space group Im-3m) and O₂ molecules.", "Magnetism: no moments survive from a start with parallel spins.", "Band gap (r²SCAN+rVV10): 3.22 eV, indirect, from the zone-boundary point k = (0.5, 0, 0.5) to Γ. The least direct gap is 3.24 eV, at Γ. Here k is in the reciprocal axes of the conventional cell."]}, "run_times": {"this_calculation": ["r²SCAN+rVV10 single point (24 atoms, 24 k-points, spin-polarised): 1.8 min on 4 vCPUs (Intel Xeon).", "r²SCAN+rVV10 single point (24 atoms, 120 k-points): 8 s on 16 vCPUs (AMD EPYC).", "r²SCAN+rVV10 relaxation (24 atoms, 24 k-points, 10 steps): 55 s on 16 vCPUs (AMD EPYC).", "r²SCAN+rVV10 single point with band energies, 2 runs (24 atoms, 36 k-points): 10 s (bands at 22 k-points) and 12 s (bands at 56 k-points) on 16 vCPUs (AMD EPYC).", "Together these used 30 vCPU-minutes."]}}